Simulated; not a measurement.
{"material": "amorphous Ni₆₁Ir₃₄Ca₅", "family": "amorphous metals", "design": {"base": "Ni", "second": "Ir", "second_percent": 34, "third": "Ca", "third_percent": 5, "fourth": null, "fourth_percent": 0}, "nominal_atomic_percent": {"Ca": 5.0, "Ir": 34.0, "Ni": 61.0}, "method": "The learned potential PET-MAD-S 1.6 cooled 6 melts of about 100 atoms (starting temperature 2100 to 2200 K) at 23 to 71 K/ps, with its pressure corrected to DFT's, to 45% of their starting temperature, and then to 300 K in a few ps. r²SCAN then relaxed each glass's atoms and volume at 0 K. So fast a quench leaves more disorder than a real glass has, and the composition may really crystallise or unmix. VASP then calculated the cells in r²SCAN at one k-point, without spin. A cell counts as relaxed if no force is over 0.15 eV/Å. A learned potential proposes how the ions follow a strain, and directions in which it slides are pinned. That can leave one cell's modulus a fifth too high. The moduli are Voigt's averages, an upper bound. Neighbours are counted within the mean of their solid-angle shells, and their means are over the atoms. The mean bond length averages each kind of bond's median. In the list of neighbours alone, the pairs of Ca with any metal are instead counted up to the first minimum in each pair's radial distribution function, pooled over our metallic glasses: 5.02 Å for Ca–Ca, 4.36 Å for Ca–Ir and 4.02 Å for Ca–Ni. For Ca–Ir the pool was too small, and the cutoff is about 1.31 times the sum of the metallic radii. Those minima are broad, and cutoffs that were 0.1 Å shorter would lower the count around Ca by 4%. The longest of those pairs needn't touch. The solid-angle shells leave out a large atom's furthest neighbours, so the mean coordination number is under this list's average of 12.4, and the mean bond length is shorter than it would be over this list's pairs. Counts up to those minima weren't in the check against measurements. The formation energy is from the elements' crystals and molecules, whose runs had their own cutoff and k-meshes, with no correction.", "check_against_measurements": {"summary": "Against measurements on amorphous metals, this method's mean error, and its root-mean-square error in a change, were: density 3% high and 9% (31 cases); Young's modulus 9% low and 17% (58 cases, and 2 with no value). Over amorphous materials of all sorts, they were 1% high and 2% for 50 bond lengths, and 1% high and 13% for 53 coordination numbers. No formation energy or thermal conductivity was compared. Magnetisations were compared almost only for alloys rich in Fe, Co and Ni. The spins start parallel, so a dilute alloy can keep a moment here and really be no ferromagnet, as Co₄₅Y₅₅ did, with 0.12 T.", "properties": {"density": {"bar": "missed, with an error in a change of 9%, against a bar of 5.5% and 80% for predicting no change", "least_change_taken_as_resolved": "10%"}, "Young's modulus": {"bar": "missed, with an error in a change of 17% (20% among films), against a bar of 11% and 81% for predicting no change", "least_change_taken_as_resolved": "22%"}}}, "density_g_per_cm3": {"mean": 13.223, "standard_error": 0.021, "cells": 6}, "youngs_modulus_gpa": null, "mean_coordination": {"mean": 11.793, "standard_error": 0.046, "cells": 6}, "mean_bond_length_angstrom": {"mean": 2.602, "standard_error": 0.001, "cells": 6}, "formation_energy_ev_per_atom": {"mean": 0.129, "standard_error": 0.003, "cells": 6}, "reuss_lower_bound_on_youngs_modulus_gpa": null, "neighbours": {"Ca": {"Ca": {"number": 1.467, "median_distance_angstrom": 3.589}, "Ir": {"number": 8.567, "median_distance_angstrom": 3.235}, "Ni": {"number": 10.533, "median_distance_angstrom": 3.062}}, "Ir": {"Ca": {"number": 1.26, "median_distance_angstrom": 3.235}, "Ir": {"number": 3.431, "median_distance_angstrom": 2.641}, "Ni": {"number": 7.618, "median_distance_angstrom": 2.558}}, "Ni": {"Ca": {"number": 0.863, "median_distance_angstrom": 3.062}, "Ir": {"number": 4.246, "median_distance_angstrom": 2.558}, "Ni": {"number": 6.661, "median_distance_angstrom": 2.503}}}, "notes_on_the_results": {"why_null": "Values of youngs_modulus_gpa and reuss_lower_bound_on_youngs_modulus_gpa that aren't known to be sound are left out.", "remarks": ["1 of the 6 melts showed Bragg peaks at first, and ended amorphous only when cooled again, faster."]}, "run_times": ["melt and quench on the learned potential PET-MAD-S 1.6 (with VASP's single points, to correct its pressure), 6 runs (100 atoms): 4,527 to 10,087 s each on 4 vCPUs (AMD EPYC, Intel Xeon).", "r²SCAN relaxation in VASP, 6 runs (100 atoms): 1,143 to 2,419 s each on 16 vCPUs (AMD EPYC).", "r²SCAN elastic constants in VASP, 6 runs (100 atoms): 1,358 to 3,389 s each on 16 vCPUs (AMD EPYC)."]}